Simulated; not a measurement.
{"formula": "LiDyP4O12", "space_group": "C2/c", "property": "dielectric response", "method": {"name": "r²SCAN perturbation theory, at 0 K", "program": "our DFT code", "known_error": "In our tests against measurements, in r²SCAN, electronic permittivities of main-group and closed-shell compounds were typically 4% too high (65 crystals), and static ones under 20 were 4% off (85, mostly measured at room temperature); in oxides with 4f in the core, three electronic ones were within 7% and four static ones under 30 were 1 to 22% off."}, "notes": ["The indices and the reflectance, at normal incidence, hold well below the gap and above the vibrations, and the polarisability is by Clausius and Mossotti's relation. A single permittivity is a mean over directions, and the single index and the reflectance follow from the mean electronic permittivity. The principal indices are listed lowest first, and the birefringence is their spread.", "Tensors have x along a and y in the plane of a and b, and a Born tensor is that of the atom at its site's listed position, with a row for each direction of the field. An element's sites are numbered in the structure's order.", "The listed frequencies are harmonic, at Γ and transverse, with each degenerate set given once. Stability away from Γ wasn't calculated.", "The remaining notes are on the crystal's structure and ground state.", "Dy is calculated as trivalent, with its 4f electrons held in the core, so their moment and levels are left out. Its PAW file is pslibrary's, regenerated with an added f projector that was set by agreement with VASP.", "The gap in r²SCAN is usually too narrow, but the 4f levels that are left out, above all Pr's and Tb's, can really lie inside a wide gap, and make the real one narrower still."], "values": {"static_permittivity": 6.23, "electronic_permittivity": 2.61, "ionic_permittivity": 3.61, "refractive_index": 1.62, "principal_refractive_indices": [1.605, 1.616, 1.626], "birefringence": 0.02, "reflectance_below_the_gap": 0.055, "electronic_polarisability_Å3_per_formula_unit": 18.4, "static_permittivity_tensor": [[6.07, 0, 0.34], [0, 6.46, 0], [0.34, 0, 6.14]], "electronic_permittivity_tensor": [[2.61, 0, 0.03], [0, 2.61, 0], [0.03, 0, 2.61]], "born_charges_e": [{"site": "Li", "mean": 1.1, "tensor": [[1.01, 0, -0.07], [0, 1.08, 0], [-0.05, 0, 1.2]]}, {"site": "Dy", "mean": 4.05, "tensor": [[4.14, 0, -0.28], [0, 3.84, 0], [-0.47, 0, 4.17]]}, {"site": "P1", "mean": 3.62, "tensor": [[3.63, 0.19, 0.78], [-0.01, 3.73, 0.39], [0.17, -0.35, 3.48]]}, {"site": "P2", "mean": 3.67, "tensor": [[3.68, 0.26, -0.07], [0.19, 3.84, -0.26], [0.69, 0, 3.48]]}, {"site": "O1", "mean": -1.56, "tensor": [[-2.14, -0.39, 0.2], [-0.28, -1.42, 0.05], [0.21, 0.12, -1.13]]}, {"site": "O2", "mean": -1.63, "tensor": [[-1.02, 0.04, -0.11], [0.05, -1.68, 0.61], [-0.18, 0.49, -2.18]]}, {"site": "O3", "mean": -1.6, "tensor": [[-1.06, -0.08, -0.14], [-0.15, -1.69, 0.64], [0.01, 0.69, -2.05]]}, {"site": "O4", "mean": -1.57, "tensor": [[-2.28, -0.12, 0.56], [-0.11, -1.13, -0.01], [0.4, -0.02, -1.29]]}, {"site": "O5", "mean": -1.72, "tensor": [[-1.09, -0.23, 0.07], [-0.32, -3.01, 0.36], [0.08, 0.21, -1.06]]}, {"site": "O6", "mean": -1.78, "tensor": [[-2.3, -0.44, -1.11], [-0.61, -1.1, -0.45], [-1.12, -0.25, -1.93]]}], "infrared_active_frequencies_cm-1": [100, 128, 136, 148, 150, 162, 169, 175, 183, 202, 202, 229, 278, 288, 307, 325, 336, 338, 345, 359, 386, 387, 395, 427, 433, 452, 462, 474, 499, 506, 510, 541, 575, 594, 596, 681, 725, 753, 809, 918, 1002, 1036, 1070, 1078, 1106, 1121, 1161, 1221, 1244, 1247, 1325], "permittivity_that_each_adds": [0.07, 0.27, 0.23, 0.21, 0.04, 0.46, 0.06, 0.15, 0.0, 0.01, 0.01, 0.0, 0.12, 0.0, 0.13, 0.0, 0.14, 0.01, 0.08, 0.01, 0.06, 0.01, 0.09, 0.08, 0.06, 0.05, 0.01, 0.01, 0.14, 0.01, 0.37, 0.04, 0.03, 0.0, 0.0, 0.0, 0.02, 0.03, 0.01, 0.14, 0.02, 0.2, 0.0, 0.03, 0.01, 0.02, 0.0, 0.01, 0.12, 0.03, 0.0], "other_optical_frequencies_cm-1": [71, 78, 93, 112, 120, 124, 125, 134, 152, 164, 183, 194, 201, 217, 226, 263, 285, 311, 316, 320, 339, 357, 386, 388, 400, 402, 416, 436, 446, 450, 477, 505, 524, 525, 566, 578, 591, 597, 697, 720, 770, 797, 918, 1007, 1049, 1071, 1086, 1101, 1129, 1179, 1217, 1226, 1247, 1259], "highest_polar_longitudinal_frequency_cm-1": 1338}, "structure": {"cell": {"a": 16.247, "b": 7.015, "c": 9.567, "beta": 126.1}, "sites": [["Li", "4e", 0, 0.207, 0.25], ["Dy", "4e", 0, 0.7037, 0.25], ["P", "8f", 0.1372, 0.052, 0.1595], ["P", "8f", 0.1459, 0.3504, 0.597], ["O", "8f", 0.0647, 0.0028, 0.2025], ["O", "8f", 0.0698, 0.4167, 0.416], ["O", "8f", 0.1128, 0.2165, 0.0428], ["O", "8f", 0.128, 0.3842, 0.7303], ["O", "8f", 0.1563, 0.1257, 0.579], ["O", "8f", 0.2451, 0.0778, 0.3423]], "relaxed_in": "r²SCAN", "starting_structure": "a measured one from the Crystallography Open Database"}, "ground_state": {"method": "r²SCAN", "program": "our DFT code", "energy_above_hull_meV_per_atom": 0, "magnetic_order_without_4f_moments": "none"}, "notes_on_the_results": {"notes": ["Of the 3.61 that the ions add to the mean permittivity, 0.46 comes from the vibration at 162 cm⁻¹ (kinetic energy 48% Dy, 32% O and 19% P) and 0.37 from that at 510 cm⁻¹ (57% O, 26% P and 17% Li). The lowest vibration that adds 0.1 or more is at 128 cm⁻¹ (47% O, 34% Dy and 19% P), and adds 0.27. The polar vibrations' mean frequency, weighted by what each adds and taken over inverse squares, is 216 cm⁻¹. That leaves out those under 128 cm⁻¹, which together add only 0.07.", "The lowest optical vibration's kinetic energy is 62% Dy, 26% O and 11% P, and the highest one's 56% O and 43% P.", "The structure's symmetry forbids piezoelectricity."]}, "run_times": {"this_property": ["Our DFT code, r²SCAN DFPT Γ-point phonons, permittivity and Born charges with their ground state (36 atoms, 24 k-points): 26 min on 16 vCPUs (Intel Xeon)."]}}